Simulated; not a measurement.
{"material": "amorphous SiO₂/largely crystalline HfO₂ with an oxide layer of 75% Yb and 25% In", "family": "dipole layers between amorphous silica and largely crystalline hafnia", "design": {"dopant": "Yb", "codopant": "In", "share": 25}, "added_cations_1e14_per_cm2": {"In": 1.81, "Yb": 5.44}, "method": "Learned potentials made this structure. NEP89 quenched the two films, and PET-MAD relaxed them, and then, with every mass set to 25 u, melted the middle of the stack at 5000 K, held it at 3200 K for 4.5 ps, cooled it to 1400 K in 9 ps and then to 100 K, and relaxed it. r²SCAN in VASP at 420 eV (PAW, Γ point, dipole correction) then relaxed it for up to 12 steps, towards 0.12 eV/Å. Atoms tagged 0 stayed where the potentials put them, and those tagged 2 moved as one body. A threshold shift is the vacuum step of a blank, which is the same stack with a layer of HfO₂, less this stack's. The learned potential is poor for open 4f shells, so it melted Lu in place of Yb, and only the DFT relaxation tells the two apart. There Yb is trivalent, with its 4f electrons held in the core, so their levels are left out of the gap. Our DFT code has no PAW file of Eu, Gd or Yb with 4f in the core, so VASP calculated these cells. The undoped ones are our DFT code's.", "check_against_measurements": "This method missed its check: for six elements, differences between mean shifts were 0.32 V off, where 0.25 was allowed and predicting no change gives 0.44. That supports a large change's direction, and not its size. The other quantities are unchecked. No measured shift was compared for In. No measured shift was compared for Yb.", "limits": "There is no silicon channel, gate metal or fixed charge, and the layer was put at the interface by hand. The potentials have no explicit long-range electrostatics. PET-MAD's energies favour large dipoles more than r²SCAN's do, so it probably exaggerates differences between layers. The slab's free faces can set its gap. The melt's height is fixed by an assumed volume for each oxide, which the added thickness mostly repeats.", "note": "This is one small glass. Its step scatters from glass to glass by 0.6 to 1.2 V, depending on the layer, so only the mean of many is a prediction. A state's shares are of its weight inside VASP's PAW spheres, and another division would give other shares.", "zero_of_the_shifts": "The blank only adds HfO₂ to HfO₂, which should shift nothing, yet its vacuum step lies 0.26 ± 0.05 V from that of the stack with no layer, for an unknown cause. So the zero of these shifts is unsure by about that much, and those from the blank were mostly more negative than the measured ones. This layer's mean shift is negative from the blank and positive from the stack with no layer, so the calculation doesn't show which way it moves a threshold.", "threshold_shift_of_all_cells_V": {"mean": -0.165, "standard_error": 0.072, "cells": 125, "mean_from_the_stack_with_no_layer": 0.103}, "r2SCAN": {"vacuum_step_hafnia_less_silica_eV": -1.738, "slab_gap_eV": 3.955, "highest_filled_state_shares": {"Si": 0.0, "O": 0.81, "Hf": 0.0, "In": 0.0, "Yb": 0.18}, "lowest_empty_state_shares": {"Si": 0.01, "O": 0.21, "Hf": 0.61, "In": 0.14, "Yb": 0.04}, "threshold_shift_V": 0.334, "largest_force_left_eV_per_angstrom": 0.233, "dopants": {"In": {"effective_coordination_number": 4.29, "oxygen_bond_angstrom": 2.109, "share_of_its_oxygens_on_Si": 0.56, "share_of_its_oxygens_on_Hf": 0.44}, "Yb": {"effective_coordination_number": 5.63, "oxygen_bond_angstrom": 2.232, "share_of_its_oxygens_on_Si": 0.64, "share_of_its_oxygens_on_Hf": 0.48}}, "Si_O_Si_bridges": 36, "oxygens_on_one_Si": 24, "O_O_bonds": 0}, "structure_from_the_learned_potentials": {"cell_angstrom": [10.5, 10.5, 29.0], "elements": "Si O Si O O Si Si O Si O O O O Si O Si O O O O Si O Si O O Si Si Si O O O O Si O O Si O O O Si O O O Si O Si O O O O O O O Si Si O O O O O O O Si Si Si O Si O O Si O O O Hf O O O Hf Hf O Hf O O O O O O O O O O Hf O O O Hf O O O Hf O O O O O Hf O O O Hf O Hf O Hf Hf O Hf O O O O O Hf Hf O Hf Hf O O O Hf O Hf Hf O O Hf O O O Hf O Hf Hf O In Yb Yb O O Yb Yb O O O O O Yb O O O O Yb In", "tags": "00001100011011111111101000011110101011010100110101001100111000000000110012211121221212212221111111212211222122122122121112221111221221122122211111111111111111111111", "positions_angstrom": [[4.75, 7.036, 8.756], [2.42, 5.132, 6.01], [0.911, 1.338, 6.275], [9.968, 1.146, 5.506], [0.834, 6.819, 17.481], [7.347, 5.665, 9.404], [4.015, 5.354, 6.388], [6.361, 6.863, 8.966], [9.177, 10.267, 5.939], [0.083, 8.678, 10.01], [2.305, 3.686, 14.625], [8.077, 5.046, 8.109], [0.81, 9.821, 12.323], [3.254, 9.918, 9.948], [8.364, 6.487, 10.414], [7.912, 7.461, 11.675], [2.656, 4.749, 10.49], [7.35, 0.968, 13.296], [4.383, 0.419, 9.289], [2.464, 8.629, 9.245], [1.384, 4.668, 9.502], [4.184, 5.686, 7.997], [0.831, 3.846, 14.015], [8.884, 2.545, 8.221], [4.571, 6.675, 5.6], [6.017, 2.934, 6.363], [1.333, 4.062, 6.604], [0.49, 10.126, 10.723], [4.296, 1.476, 12.788], [6.513, 4.513, 10.109], [1.951, 0.322, 10.358], [9.097, 10.41, 7.579], [6.632, 0.081, 14.507], [2.568, 8.235, 5.619], [8.542, 3.908, 12.285], [8.727, 3.839, 7.248], [0.284, 2.735, 12.875], [6.764, 1.232, 10.031], [7.56, 3.459, 6.158], [3.186, 6.071, 11.271], [10.188, 4.301, 6.61], [2.052, 7.066, 11.784], [1.618, 2.688, 5.769], [0.97, 7.788, 8.972], [0.948, 6.2, 9.136], [10.254, 7.606, 16.47], [4.386, 8.223, 7.696], [7.127, 9.328, 18.041], [6.209, 0.022, 7.615], [9.899, 0.675, 10.039], [0.701, 8.116, 7.437], [10.209, 9.089, 5.419], [0.133, 4.033, 10.381], [10.123, 3.978, 11.928], [6.171, 10.5, 5.985], [0.667, 1.459, 7.875], [6.911, 6.5, 12.595], [9.163, 7.904, 12.523], [4.002, 9.513, 11.399], [5.818, 1.536, 5.524], [7.659, 10.104, 5.409], [1.819, 3.884, 8.125], [4.148, 8.184, 6.073], [5.887, 1.155, 8.725], [1.2, 8.951, 6.133], [4.926, 4.071, 5.97], [9.696, 1.158, 8.465], [5.078, 9.391, 5.484], [4.288, 5.646, 12.38], [3.836, 7.645, 15.309], [1.77, 10.483, 6.145], [5.759, 2.565, 7.934], [3.845, 8.748, 16.536], [4.238, 2.432, 23.167], [0.237, 9.435, 21.578], [6.455, 4.267, 19.838], [3.001, 6.469, 16.096], [5.65, 9.538, 19.422], [6.904, 7.681, 22.064], [1.37, 7.641, 19.808], [4.24, 5.93, 23.166], [3.094, 0.682, 23.588], [9.207, 3.226, 19.132], [5.537, 7.68, 23.536], [5.797, 1.192, 15.366], [0.24, 5.934, 21.578], [5.488, 9.434, 21.58], [4.18, 6.988, 10.28], [0.285, 4.181, 23.533], [8.014, 2.431, 21.775], [8.016, 5.932, 21.773], [0.403, 5.82, 19.33], [6.671, 7.58, 19.905], [0.46, 4.234, 17.763], [4.459, 3.729, 16.232], [5.242, 6.023, 19.448], [7.737, 9.893, 15.445], [1.517, 0.674, 19.979], [8.344, 4.182, 23.586], [8.451, 0.221, 17.105], [5.485, 2.433, 21.58], [3.096, 7.682, 23.588], [6.25, 6.176, 17.675], [5.627, 9.606, 13.703], [0.234, 2.43, 21.575], [9.489, 2.43, 23.163], [3.093, 4.182, 23.591], [10.2, 3.961, 15.15], [5.535, 4.181, 23.536], [9.492, 9.431, 23.166], [6.848, 0.654, 20.017], [9.489, 5.93, 23.163], [0.288, 0.683, 23.535], [7.358, 2.522, 19.481], [1.653, 4.182, 22.062], [2.766, 9.433, 21.776], [9.221, 3.434, 16.908], [5.488, 5.931, 21.579], [1.84, 9.498, 17.917], [3.07, 0.851, 15.179], [2.081, 2.125, 17.74], [8.346, 0.684, 23.59], [4.24, 9.432, 23.165], [6.903, 0.682, 22.065], [7.471, 1.944, 17.649], [3.055, 0.431, 17.158], [0.671, 2.446, 19.27], [4.518, 0.289, 18.42], [2.763, 2.433, 21.777], [2.767, 5.931, 21.776], [4.419, 2.399, 14.575], [5.536, 0.683, 23.537], [1.652, 0.681, 22.061], [2.796, 7.574, 17.933], [1.437, 4.151, 20.021], [8.015, 9.432, 21.782], [1.654, 7.682, 22.062], [4.275, 7.952, 19.265], [8.346, 7.679, 23.59], [0.287, 7.683, 23.534], [6.902, 4.182, 22.062], [9.097, 6.451, 19.222], [7.837, 7.39, 18.048], [0.437, 9.614, 19.342], [7.716, 4.157, 15.939], [0.567, 7.676, 13.051], [6.005, 0.222, 11.677], [2.524, 4.364, 16.802], [9.717, 8.857, 17.537], [9.836, 0.681, 18.679], [2.876, 10.353, 13.157], [5.147, 7.771, 12.656], [8.866, 6.775, 16.42], [3.424, 5.631, 18.552], [3.242, 8.334, 13.96], [5.246, 6.934, 14.861], [6.835, 8.684, 11.396], [8.168, 2.794, 14.136], [0.459, 5.089, 12.909], [0.463, 8.006, 15.109], [9.277, 1.692, 15.916], [6.046, 3.612, 13.964], [6.214, 4.625, 12.095], [5.923, 5.139, 15.765]]}, "structure_after_r2SCAN": {"cell_angstrom": [10.5, 10.5, 29.0], "elements": "Si O Si O O Si Si O Si O O O O Si O Si O O O O Si O Si O O Si Si Si O O O O Si O O Si O O O Si O O O Si O Si O O O O O O O Si Si O O O O O O O Si Si Si O Si O O Si O O O Hf O O O Hf Hf O Hf O O O O O O O O O O Hf O O O Hf O O O Hf O O O O O Hf O O O Hf O Hf O Hf Hf O Hf O O O O O Hf Hf O Hf Hf O O O Hf O Hf Hf O O Hf O O O Hf O Hf Hf O In Yb Yb O O Yb Yb O O O O O Yb O O O O Yb In", "tags": "00001100011011111111101000011110101011010100110101001100111000000000110012211121221212212221111111212211222122122122121112221111221221122122211111111111111111111111", "positions_angstrom": [[4.75, 7.036, 8.756], [2.42, 5.132, 6.01], [0.911, 1.338, 6.275], [9.968, 1.146, 5.506], [0.627, 6.708, 17.354], [7.33, 5.65, 9.391], [4.015, 5.354, 6.388], [6.361, 6.863, 8.966], [9.177, 10.267, 5.939], [0.074, 8.684, 9.995], [2.214, 3.54, 14.519], [8.077, 5.046, 8.109], [0.796, 9.809, 12.291], [3.222, 9.898, 9.916], [8.325, 6.438, 10.443], [7.856, 7.418, 11.695], [2.619, 4.676, 10.464], [7.19, 0.842, 13.211], [4.406, 0.397, 9.329], [2.46, 8.604, 9.219], [1.339, 4.653, 9.483], [4.184, 5.686, 7.997], [0.732, 3.699, 13.912], [8.884, 2.545, 8.221], [4.571, 6.675, 5.6], [6.017, 2.934, 6.363], [1.333, 4.062, 6.604], [0.468, 10.133, 10.704], [4.199, 1.451, 12.71], [6.449, 4.501, 10.045], [1.928, 0.311, 10.305], [9.097, 10.41, 7.579], [6.422, -0.008, 14.421], [2.568, 8.235, 5.619], [8.446, 3.806, 12.203], [8.727, 3.839, 7.248], [0.192, 2.623, 12.742], [6.765, 1.227, 10.032], [7.56, 3.459, 6.158], [3.137, 6.002, 11.229], [10.188, 4.301, 6.61], [1.964, 6.975, 11.684], [1.618, 2.688, 5.769], [0.97, 7.788, 8.972], [0.94, 6.195, 9.12], [10.058, 7.51, 16.347], [4.386, 8.223, 7.696], [6.936, 9.224, 17.906], [6.209, 0.022, 7.615], [9.883, 0.689, 10.04], [0.701, 8.116, 7.437], [10.209, 9.089, 5.419], [0.065, 4.013, 10.316], [10.03, 3.902, 11.848], [6.171, 10.5, 5.985], [0.667, 1.459, 7.875], [6.836, 6.444, 12.585], [9.109, 7.886, 12.527], [3.94, 9.45, 11.351], [5.818, 1.536, 5.524], [7.659, 10.104, 5.409], [1.819, 3.884, 8.125], [4.148, 8.184, 6.073], [5.887, 1.155, 8.725], [1.2, 8.951, 6.133], [4.926, 4.071, 5.97], [9.696, 1.158, 8.465], [5.078, 9.391, 5.484], [4.224, 5.58, 12.349], [3.634, 7.526, 15.198], [1.77, 10.483, 6.145], [5.759, 2.565, 7.934], [3.626, 8.64, 16.418], [4.009, 2.328, 22.982], [0.009, 9.332, 21.394], [6.242, 4.165, 19.668], [2.796, 6.352, 15.977], [5.457, 9.427, 19.252], [6.675, 7.578, 21.879], [1.16, 7.542, 19.655], [4.011, 5.826, 22.981], [2.866, 0.578, 23.404], [9.002, 3.094, 18.991], [5.308, 7.576, 23.352], [5.66, 1.148, 15.279], [0.011, 5.83, 21.394], [5.259, 9.33, 21.396], [4.16, 6.944, 10.277], [0.056, 4.078, 23.349], [7.785, 2.328, 21.59], [7.787, 5.828, 21.589], [0.186, 5.705, 19.166], [6.474, 7.475, 19.745], [0.261, 4.122, 17.637], [4.323, 3.67, 16.134], [5.041, 5.918, 19.277], [7.502, 9.735, 15.335], [1.297, 0.571, 19.82], [8.115, 4.078, 23.402], [8.262, 0.099, 16.947], [5.256, 2.329, 21.395], [2.867, 7.579, 23.403], [6.064, 6.082, 17.527], [5.34, 9.581, 13.631], [0.006, 2.327, 21.391], [9.26, 2.327, 22.978], [2.864, 4.079, 23.406], [10.114, 3.743, 15.063], [5.306, 4.077, 23.351], [9.263, 9.327, 22.982], [6.638, 0.552, 19.849], [9.26, 5.827, 22.979], [0.059, 0.579, 23.351], [7.144, 2.418, 19.318], [1.424, 4.078, 21.878], [2.537, 9.329, 21.592], [9.065, 3.271, 16.768], [5.259, 5.828, 21.394], [1.642, 9.39, 17.782], [2.973, 0.78, 15.101], [1.902, 2.026, 17.604], [8.117, 0.58, 23.406], [4.011, 9.328, 22.98], [6.674, 0.578, 21.88], [7.309, 1.819, 17.505], [2.857, 0.326, 17.04], [0.473, 2.345, 19.117], [4.321, 0.174, 18.277], [2.534, 2.329, 21.593], [2.538, 5.827, 21.592], [4.273, 2.351, 14.484], [5.307, 0.58, 23.353], [1.423, 0.577, 21.877], [2.587, 7.471, 17.803], [1.232, 4.046, 19.861], [7.786, 9.328, 21.598], [1.426, 7.578, 21.878], [4.09, 7.842, 19.096], [8.117, 7.575, 23.405], [0.058, 7.579, 23.35], [6.673, 4.078, 21.878], [8.882, 6.309, 19.042], [7.634, 7.29, 17.898], [0.234, 9.515, 19.174], [7.605, 4.049, 15.807], [0.542, 7.657, 12.984], [5.884, 0.156, 11.567], [2.375, 4.237, 16.712], [9.512, 8.74, 17.433], [9.682, 0.591, 18.462], [2.858, 10.287, 13.118], [5.055, 7.7, 12.586], [8.66, 6.7, 16.259], [3.227, 5.526, 18.414], [3.028, 8.204, 13.853], [5.074, 6.87, 14.774], [6.757, 8.628, 11.407], [8.033, 2.644, 14.013], [0.354, 4.982, 12.869], [0.313, 7.972, 15.036], [9.058, 1.534, 15.74], [5.931, 3.516, 13.871], [6.161, 4.57, 12.023], [5.811, 5.059, 15.609]]}, "run_times": ["melt and quench of 2 cells with the learned potential PET-MAD, 64 runs (164 atoms): 4,088 to 6,541 s each on 4 vCPUs (AMD EPYC).", "r²SCAN relaxation in VASP, 127 runs (164 atoms): 902 to 9,894 s each on 16 vCPUs (AMD EPYC, Intel Xeon).", "HSE06 single point in VASP, 4 runs (164 atoms): 1,234 to 2,274 s each on 16 vCPUs (AMD EPYC).", "r²SCAN relaxation in VASP, with no result as it passed its time limit: 24,004 s on 16 vCPUs (AMD EPYC)."]}